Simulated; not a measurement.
{"formula": "CsLaHgI6", "space_group": "C2", "property": "electric field gradients and quadrupole couplings", "method": {"name": "r²SCAN+rVV10", "program": "dft", "known_error": "These runs use's own PAW data, which differ from the ground state's."}, "notes": ["The gradients are for atoms at rest. Vzz is the tensor's principal value of largest size. A coupling is the size of eQVzz/h, for the isotope's tabulated quadrupole moment Q (Stone, IAEA, INDC(NDS)-0833, 2021). A site's number counts its element's sites in the structure's order.", "Spin–orbit coupling is left out, which can move the gradients at and beside Hg and I. In our tests it moved some heavy elements' by next to nothing, and Bi's in Bi₂Se₃ by over half.", "We haven't compared a gradient at Hg with measurement, so the known error doesn't cover it.", "The remaining notes are on the crystal's structure and ground state.", "The gap of a halide in r²SCAN+rVV10 is typically 25 to 35% too narrow, by our tests.", "With spin–orbit coupling a gap in r²SCAN+rVV10 is usually too narrow, so it needn't be nearer the real one than the gap without."], "caution": "Some of these results are doubtful; see the notes after them.", "structure": {"cell": {"a": 7.747, "b": 14.532, "c": 8.071, "beta": 97.78}, "sites": [["Cs", "2a", 0, 0, 0], ["La", "2b", 0, 0.3334, 0.5], ["Hg", "2b", 0, 0.637, 0.5], ["I", "4c", 0.158, 0.4935, 0.2996], ["I", "4c", 0.2178, 0.1945, 0.2841], ["I", "4c", 0.2184, 0.7869, 0.2045]], "relaxed_in": "r²SCAN+rVV10", "starting_structure": "a calculated one from the Alexandria database"}, "values": {"sites": {"Cs": {"Vzz_1e21_V_per_m2": -1.73, "asymmetry": 0.63, "isotope": "133Cs", "quadrupole_coupling_size_MHz": 0.144, "highest_NQR_line_MHz": 0.029}, "La": {"Vzz_1e21_V_per_m2": -9.51, "asymmetry": 0.1, "isotope": "139La", "quadrupole_coupling_size_MHz": 47.4, "highest_NQR_line_MHz": 10.1}, "Hg": {"Vzz_1e21_V_per_m2": -25.4, "asymmetry": 0.22, "Vzz_axis": "at 18° to its shortest bond (to I)", "isotope": "201Hg", "quadrupole_coupling_size_MHz": 238, "highest_NQR_line_MHz": 120}, "I1": {"Vzz_1e21_V_per_m2": 21.2, "asymmetry": 0.83, "isotope": "127I", "quadrupole_coupling_size_MHz": 352, "highest_NQR_line_MHz": 95.8}, "I2": {"Vzz_1e21_V_per_m2": 51.7, "asymmetry": 0.37, "isotope": "127I", "quadrupole_coupling_size_MHz": 860, "highest_NQR_line_MHz": 251}, "I3": {"Vzz_1e21_V_per_m2": 5.98, "asymmetry": 0.43, "isotope": "127I", "quadrupole_coupling_size_MHz": 99.5, "highest_NQR_line_MHz": 28.8}}}, "ground_state": {"method": "r²SCAN+rVV10", "program": "dft", "energy_above_hull_meV_per_atom": 86, "magnetic_order": "none"}, "notes_on_the_results": {"notes": ["Where the asymmetry is near 1, Vzz's sign and axis say little."]}, "run_times": {"this_property": ["r²SCAN+rVV10 single point with electric field gradients (9 atoms, 90 k-points): 94 s on 4 vCPUs (Intel Xeon)."]}}